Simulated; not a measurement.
{"formula": "Ag5UCl12", "space_group": "P-1", "property": "orbital make-up of the electronic states", "method": {"name": "r²SCAN+rVV10, with Löwdin's projections of the states", "program": "our DFT code", "known_error": "In our tests on 61 crystals, our DFT code and VASP agreed within 0.05 eV on a centre and 1 point on a share nine times in ten, but another choice of orbitals often changes a share by 10 to 60% of itself, and typically moves a centre by 0.1 eV, or by 0.3 for an early metal's d and 0.7 for a metal's p."}, "notes": ["Our DFT code projects the states on free atoms' orbitals, made orthogonal by Löwdin's method, and our own script averages over energy, so counts and shares are approximate.", "A shell's centre is the mean energy of the middle 80% of its filled states, over all its element's atoms, and its marks are the means around their 10% and 90% points. Its count includes its share of the bonds, so a formally empty shell has one too.", "Energies are from the Fermi level, and states are counted down to −12 eV, or −17 for U 6d and Cl 3p. A shell may have gaps between its marks, so its centre is a mean and needn't be a level. Weight in a distant band can pull a mark far out, and the centre too.", "In reality the 5f states of U are much changed by spin–orbit coupling and by correlation, which are left out, so their figures are only a rough guide.", "Densities of states are of both spins, and are converged to about 5%, except beside narrow peaks and in dips. Those at the Fermi level are averaged over about 0.1 eV, so beside a steep edge they take in its tail.", "The rest of the states lies in shells that aren't named, such as most elements' outer s, or in no orbital, as between the atoms. Most metals' empty p shells aren't projected on, so their neighbours' counts and shares take in part of that weight.", "The d shell of U is wide enough to take in part of the neighbours' states, so its weight in the filled states and at the Fermi level can be too high.", "The remaining notes are on the crystal's structure and ground state.", "A partly filled 5f shell has several states in r²SCAN, and a calculation can end in one that is up to 0.1 eV per atom above the lowest, with another gap and another ranking of the magnetic orders. In our tests against measurement, r²SCAN bound uranium's fluorides and chlorides too strongly, by 0.06 to 0.24 eV per atom, and most at its highest valences.", "The ground state's moments on uranium are the spins alone, without the orbital moments that spin–orbit coupling brings. The real moments on uranium, and their order, may be quite different, or they may vanish.", "r²SCAN puts the filled 5f levels of uranium too high and the empty ones too low, which can close a gap, and then makes its magnetic order unreliable.", "Without a U, r²SCAN+rVV10 can turn an insulating oxide or halide with moments into a metal.", "r²SCAN+rVV10 can give a metal moments that are too large, or that the real one lacks, and can choose the wrong order."], "caution": "The crystal's structure or ground state is in some doubt; see the notes after the results.", "values": {"filled_shells": {"Ag 4d": {"electrons_per_atom": 9.7, "centre_eV": -2.79, "lower_mark_eV": -4.4, "upper_mark_eV": -1.1}, "U 6d": {"electrons_per_atom": 2.4, "centre_eV": null, "lower_mark_eV": null, "upper_mark_eV": -2.8}, "U 5f": {"electrons_per_atom": 2.7, "centre_eV": -1.73, "lower_mark_eV": -3.4, "upper_mark_eV": -0.6}, "Cl 3p": {"electrons_per_atom": 5.4, "centre_eV": -2.98, "lower_mark_eV": -4.6, "upper_mark_eV": -1.1}}, "states_at_the_fermi_level_per_eV_per_atom": 0.25, "mean_states_per_eV_per_atom_in_ranges_from_the_fermi_level": {"−1.5 to 0 eV": 0.65, "−0.3 to 0 eV": 0.47, "0 to 0.3 eV": 0.29, "0 to 1.5 eV": 0.41}, "shares_at_the_fermi_level_percent": {"Cl 3p": 55, "Ag 4d": 42, "U 5f": 1, "the rest": 2}, "states_at_the_fermi_level_per_eV_per_atom_of_its_element": {"Ag 4d": 0.38, "U 6d": 0.004, "U 5f": 0.04, "Cl 3p": 0.21}}, "structure": {"cell": {"a": 6.475, "b": 6.391, "c": 12.459, "alpha": 86.77, "beta": 101.5, "gamma": 117.7}, "sites": [["Ag", "1a", 0, 0, 0], ["Ag", "2i", 0.2619, 0.0055, 0.7434], ["Ag", "2i", 0.3335, 0.6532, 0.9971], ["U", "1f", 0.5, 0, 0.5], ["Cl", "2i", 0.0153, 0.3037, 0.1267], ["Cl", "2i", 0.1362, 0.9979, 0.3806], ["Cl", "2i", 0.2344, 0.6814, 0.6152], ["Cl", "2i", 0.3145, 0.3519, 0.8675], ["Cl", "2i", 0.3486, 0.9732, 0.1215], ["Cl", "2i", 0.451, 0.6662, 0.3796]], "relaxed_in": "r²SCAN+rVV10", "starting_structure": "a calculated one from the Alexandria database"}, "ground_state": {"method": "r²SCAN+rVV10", "program": "our DFT code", "energy_above_hull_meV_per_atom": 21, "magnetic_order": "ferromagnetic", "kind_of_order_is_decided_in_this_method": false}, "notes_on_the_results": {"notes": ["Part of U 6d lies far down, among the s bands, which pull its lower mark down to −15.4 eV, and can pull its centre too, which comes out at −6.20 eV, so neither is given as a value.", "Within 1.5 eV of the Fermi level the density of states, per eV and atom and averaged over about 0.1 eV, is highest (1.55) at +1.35 eV. It stays above half of that from +1.12 to +1.48 eV. Unaveraged, it is under 0.002, as in a gap or a very light band, from about +0.43 to +1.02 eV.", "The remaining notes are on the crystal's structure and ground state.", "The magnetic order is undecided, since the lowest states are too close to rank with confidence."]}, "run_times": {"this_property": ["Our DFT code, r²SCAN+rVV10 single point with density of states, 2 runs (18 atoms, 864-point k-mesh for the density of states, spin-polarised): 16 min (147 k-points) and 22 min (500 k-points) on 16 vCPUs (Intel Xeon)."]}}